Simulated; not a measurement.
{"formula": "BaSr2SbN", "space_group": "P4/mmm", "property": "Bader charges", "method": {"name": "r²SCAN+rVV10, with Bader's analysis of the density", "program": "our DFT code", "known_error": "In our tests on over 100 crystals, our DFT code's and VASP's mean charges of an element differed by 0.01 e in the median, and by about 0.3 e at most, in perchlorates, where our DFT code's match a calculation with all the electrons."}, "notes": ["A Bader charge is not an oxidation state: in a salt it's usually smaller, and in an alloy it also counts how the atoms share the space.", "Our own script averages the atoms' charges, and gives any maximum of the density on a bond between two like atoms of a non-metal or metalloid to those atoms.", "Electrons between the atoms, as in an electride, count as an atom's unless the density has a maximum there.", "The values leave out spin–orbit coupling."], "caution": "The crystal's structure or ground state is in some doubt; see the notes after the results.", "structure": {"cell": {"a": 5.211, "c": 5.419}, "sites": [["Ba", "1a", 0, 0, 0], ["Sr", "2e", 0, 0.5, 0.5], ["Sb", "1c", 0.5, 0.5, 0], ["N", "1b", 0, 0, 0.5]], "relaxed_in": "r²SCAN+rVV10", "starting_structure": "a calculated one from the Alexandria database"}, "values": {"mean_charges_e": {"Ba": 1.23, "Sr": 1.38, "Sb": -2.01, "N": -1.98}, "mean_basin_volumes_Å3": {"Ba": 27.4, "Sr": 20.9, "Sb": 57.3, "N": 20.5}}, "ground_state": {"method": "r²SCAN+rVV10", "program": "our DFT code", "energy_above_hull_meV_per_atom": 46, "magnetic_order": "none"}, "notes_on_the_results": {"notes": ["The remaining notes are on the crystal's structure and ground state.", "The ground state's bands, in r²SCAN+rVV10, touch or overlap only slightly, and that functional can close a real gap."]}, "run_times": {"this_property": ["Our DFT code, r²SCAN+rVV10 single point with Bader charges (5 atoms, 588 k-points): 14 s on 4 vCPUs (AMD EPYC)."]}}